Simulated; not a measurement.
{"formula": "SrBiMn2O6", "space_group": "Cm", "property": "Bader charges", "method": {"name": "r²SCAN+U (U = 1.7 eV on Mn), with Bader's analysis of the density", "program": "our DFT code", "known_error": "In our tests on over 100 crystals, our DFT code's and VASP's mean charges of an element differed by 0.01 e in the median, and by about 0.3 e at most, in perchlorates, where our DFT code's match a calculation with all the electrons."}, "notes": ["A Bader charge is not an oxidation state: in a salt it's usually smaller, and in an alloy it also counts how the atoms share the space.", "Our own script averages the atoms' charges, and gives any maximum of the density on a bond between two like atoms of a non-metal or metalloid to those atoms.", "Electrons between the atoms, as in an electride, count as an atom's unless the density has a maximum there.", "The values leave out spin–orbit coupling.", "The remaining notes are on the crystal's structure and ground state.", "r²SCAN+U can choose the wrong magnetic order, or give one to a crystal that really has none."], "caution": "The crystal's structure or ground state is in some doubt; see the notes after the results.", "values": {"mean_charges_e": {"Sr": 1.63, "Bi": 1.94, "Mn": 1.91, "O": -1.23}, "mean_basin_volumes_Å3": {"Sr": 15.2, "Bi": 17.4, "Mn": 7.0, "O": 11.8}}, "structure": {"cell": {"a": 7.755, "b": 7.715, "c": 5.49, "beta": 134.46}, "sites": [["Sr", "2a", 0, 0, 0], ["Bi", "2a", 0.4357, 0, 0.9472], ["Mn", "4b", 0.0085, 0.2541, 0.5044], ["O", "2a", 0.0188, 0, 0.5384], ["O", "2a", 0.542, 0, 0.4998], ["O", "4b", 0.273, 0.2166, 0.5249], ["O", "4b", 0.2745, 0.2392, 0.0101]], "relaxed_in": "r²SCAN+U (U = 1.7 eV on Mn)", "starting_structure": "a calculated one from the Materials Project"}, "ground_state": {"method": "r²SCAN+U", "program": "our DFT code", "energy_above_hull_meV_per_atom": 10, "magnetic_order": "ferromagnetic"}, "notes_on_the_results": {"notes": ["The remaining notes are on the crystal's structure and ground state.", "The crystal's relaxation began in space group P1 with 20 atoms in the primitive cell, and ended within 0.03 Å of the higher symmetry of space group Cm.", "The crystal comes out as a metal with its U, which suits insulators: a U favours moments, and an order of charges or orbitals that would open a gap can be missed."]}, "run_times": {"this_property": ["Our DFT code, r²SCAN+U single point with Bader charges (20 atoms, 450 k-points, spin-polarised): 5.0 min on 16 vCPUs (Intel Xeon)."]}}